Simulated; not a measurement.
{"formula": "Mg6PdAu3", "space_group": "P2_1/m", "property": "relaxed structure and formation energy", "method": {"name": "r²SCAN", "program": "dft", "known_error": "On alloys and other crystals with few anions or none in our tests, it missed measured formation enthalpies by 0.05 eV per atom and volumes by 1.5% on average. Its competing phases and elements may have used any of our builds. Put on one zero, their energies agreed within 0.13 meV per atom in nine of ten, but about one magnetic run in fifty ended in another state."}, "notes": ["A learned potential took the relaxation's first steps, and DFT finished it. No distortion of lower symmetry was looked for, except any that an order of spins or orbitals brings, so the crystal may be unstable against one.", "The values with spin–orbit coupling rest on a further run, with no atom moved. All the others leave it out.", "The hull is built from a list of measured and predicted phases of these elements, in the same method. Most of those were relaxed by a learned potential and then loosely by DFT, which in a few left the potential's cell as it was.", "In our tests the cohesive energies of 22 transition metals missed by 0.4 eV per atom on average, and a compound carries its elements' errors in proportion.", "The states at the Fermi level are averaged over about 0.1 eV.", "A label such as Mg1 counts that element's sites, in the structure's order.", "The formation energy is relative to hcp Mg, fcc Pd (ferromagnetic in r²SCAN, unlike the real metal; the moments lower that metal by about 10 meV per Pd atom) and fcc Au.", "Our list of phases has no other structure of this formula, so none was compared."], "values": {"formation_energy_eV_per_atom": -0.541, "energy_above_hull_meV_per_atom": 43, "cohesive_energy_eV_per_atom": 3.0, "band_gap_eV": 0.0, "states_at_fermi_level_per_eV_per_atom": 0.28, "unenhanced_sommerfeld_coefficient_mJ_per_K2_per_mol_of_atoms": 0.67, "density_g_per_cm3": 7.87, "volume_Å3_per_atom": 17.78, "magnetic_order": "none", "formation_energy_with_spin_orbit_eV_per_atom": -0.549, "band_gap_with_spin_orbit_eV": 0.0, "states_at_fermi_level_with_spin_orbit_per_eV_per_atom": 0.29, "dimensions_of_bonding": 3, "is_polar": false, "nearest_neighbours_Å": {"Mg–Pd": 2.67, "Mg–Au": 2.71, "Mg–Mg": 2.92}, "neighbours": {"Mg1": "7 Au at 2.78 to 2.99 Å and 5 Mg at 3.02 to 3.13 Å [anticuboctahedron]", "Mg2": "4 Au (1 at 2.75, 1 at 2.91 and 2 at 2.98 Å), 3 Pd (1 at 2.78 and 2 at 2.82 Å) and 7 Mg at 3.03 to 3.22 Å", "Mg3": "8 Mg at 2.92 to 3.06 Å and 4 Au (2 at 3.00, 1 at 3.04 and 1 at 3.06 Å)", "Mg4": "1 Pd at 2.67 Å, 4 Au (1 at 2.72, 2 at 2.80 and 1 at 2.90 Å) and 6 Mg at 2.92 to 3.21 Å", "Mg5": "3 Pd (1 at 2.78 and 2 at 2.81 Å), 4 Au (1 at 2.79, 2 at 2.88 and 1 at 3.29 Å) and 7 Mg at 3.06 to 3.22 Å", "Mg6": "5 Au at 2.71 to 2.87 Å, 1 Pd at 2.72 Å and 5 Mg (2 at 2.94, 1 at 3.17 and 2 at 3.19 Å)", "Pd": "8 Mg at 2.67 to 2.82 Å", "Au1": "8 Mg at 2.72 to 2.88 Å and 3 Au (2 at 3.13 and 1 at 3.16 Å)", "Au2": "11 Mg at 2.80 to 3.29 Å and 1 Au at 3.16 Å [anticuboctahedron]", "Au3": "9 Mg at 2.71 to 3.06 Å and 2 Au at 3.13 Å"}, "shortest_distances_of_other_pairs_Å": {"Pd–Au": 3.23, "Pd–Pd": 3.35}, "lowest_mixture_of_other_formulas": [{"formula": "Mg4PdAu2", "space_group": "R-3m", "share_of_atoms": 0.7, "formation_energy_eV_per_atom": -0.615, "structure_is_from": "Alexandria"}, {"formula": "Mg2Au", "space_group": "Pnma", "share_of_atoms": 0.3, "formation_energy_eV_per_atom": -0.512}], "energy_above_that_mixture_meV_per_atom": 43}, "structure": {"cell": {"a": 7.939, "b": 4.683, "c": 10.085, "beta": 108.47}, "sites": [["Mg", "2e", 0.031, 0.25, 0.4136], ["Mg", "2e", 0.259, 0.25, 0.0001], ["Mg", "2e", 0.3539, 0.25, 0.3158], ["Mg", "2e", 0.4145, 0.25, 0.6183], ["Mg", "2e", 0.6551, 0.25, 0.1874], ["Mg", "2e", 0.8483, 0.25, 0.827], ["Pd", "2e", 0.5448, 0.25, 0.897], ["Au", "2e", 0.1298, 0.25, 0.7131], ["Au", "2e", 0.7255, 0.25, 0.5269], ["Au", "2e", 0.9702, 0.25, 0.1203]], "relaxed_in": "r²SCAN", "before_relaxation": {"source": "a calculated one from the Alexandria database", "space_group": "P2_1/m", "cell": {"a": 8.008, "b": 4.735, "c": 10.221, "beta": 109.39}, "sites": [["Mg", "2e", 0.0305, 0.25, 0.4154], ["Mg", "2e", 0.2589, 0.25, 0.0012], ["Mg", "2e", 0.3544, 0.25, 0.3194], ["Mg", "2e", 0.4144, 0.25, 0.6225], ["Mg", "2e", 0.6547, 0.25, 0.1877], ["Mg", "2e", 0.8456, 0.25, 0.8284], ["Pd", "2e", 0.5446, 0.25, 0.8998], ["Au", "2e", 0.1276, 0.25, 0.7136], ["Au", "2e", 0.7216, 0.25, 0.5251], ["Au", "2e", 0.9726, 0.25, 0.1225]]}}, "notes_on_the_results": {"notes": ["No lower state came from starting with parallel spins."]}, "run_times": {"relaxation_and_ground_state": ["The learned potential PET-MAD, first guess at the structure, which DFT may not use (20 atoms): 8 s on 4 vCPUs (AMD EPYC).", "r²SCAN single point (20 atoms, 32 k-points, spin-polarised): 56 s on 4 vCPUs (Intel Xeon).", "r²SCAN single point, 4 runs (20 atoms): from 6 s (96 k-points, light settings) to 32 s (270 k-points) on 16 vCPUs, summing to 74 s.", "r²SCAN relaxation, 2 runs (20 atoms): 47 s (120 k-points, 6 steps) and 57 s (270 k-points, 5 steps) on 16 vCPUs (Intel Xeon).", "r²SCAN single point with band energies (20 atoms, 120 k-points, bands at 208 k-points): 57 s on 16 vCPUs (Intel Xeon).", "r²SCAN single point with density of states (20 atoms, 48 k-points, 384-point k-mesh for the density of states): 33 s on 16 vCPUs (Intel Xeon).", "r²SCAN+SOC single point with density of states (20 atoms, 48 k-points, 384-point k-mesh for the density of states): 2.3 min on 16 vCPUs (Intel Xeon).", "Together these used 1.9 vCPU-hours."]}}